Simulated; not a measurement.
{"formula": "CaZn(SO4)2", "space_group": "C2/m", "property": "spin–orbit splittings at the band edges", "method": {"name": "r²SCAN with spin–orbit coupling", "program": "dft", "known_error": "In our tests on 11 semiconductors with no atom heavier than tellurium, r²SCAN's split-off energies were typically 5% under the measured ones (in Carrier and Wei, arXiv:cond-mat/0403409), while its gaps are usually too narrow, and its spin splittings have had only one test against measurement (Sakano et al., arXiv:1205.3005)."}, "notes": ["The bands, and so the gap, were made self-consistent with spin–orbit coupling, with no atom moved.", "The crystal has an inversion, which with time reversal keeps every level twofold, so no band's spins are split.", "Coordinates of k are in the reciprocal axes of the conventional cell.", "The remaining notes are on the crystal's structure and ground state.", "The gap in r²SCAN is typically 20 to 30% too narrow, by our tests."], "values": {"r²SCAN_gap_without_the_coupling_eV": 5.78, "r²SCAN_gap_with_the_coupling_eV": 5.78, "valence_top_at": "zone-boundary point k = (1, 0, 0)", "conduction_bottom_at": "Γ", "valence_spin_splitting_meV": 0, "valence_spin_splitting_coefficient_α_eV_Å": 0, "conduction_spin_splitting_meV": 0, "conduction_spin_splitting_coefficient_α_eV_Å": 0}, "structure": {"cell": {"a": 7.987, "b": 5.249, "c": 7.062, "beta": 92.79}, "sites": [["Ca", "2a", 0, 0, 0], ["Zn", "2c", 0, 0, 0.5], ["S", "4i", 0.3626, 0, 0.7288], ["O", "4i", 0.2468, 0, 0.5628], ["O", "4i", 0.2806, 0, 0.9106], ["O", "8j", 0.0287, 0.2682, 0.276]], "relaxed_in": "r²SCAN", "starting_structure": "a calculated one, made by putting other elements into a structure from the Materials Project or the Crystallography Open Database and relaxing it with the learned potential PET-OMat"}, "ground_state": {"method": "r²SCAN", "program": "dft", "energy_above_hull_meV_per_atom": 16, "magnetic_order": "none"}, "notes_on_the_results": {"notes": ["Without the coupling, neither edge is a threefold level that lies clear of the other bands, so no split-off energy is given."]}, "run_times": {"this_property": ["r²SCAN+SOC single point with band energies (12 atoms, 60 k-points, with a search for the band edges over many further k-points): 15 s on 16 vCPUs (AMD EPYC)."]}}